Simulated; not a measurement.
{"formula": "AuSn3Se4", "space_group": "I4/mmm", "property": "plasma frequency and Fermi velocity", "method": {"name": "r²SCAN+rVV10", "program": "The DFT code and BoltzTraP2 26.3.1", "known_error": "In our tests on 28 metals, its plasma frequencies missed the measured ones by 13% in the median and were mostly too high, most of all in the magnets Fe and FeSn, at 1.7 and 2.6 times the measured."}, "notes": ["BoltzTraP2 interpolated the bands from 278 irreducible k-points. The sums over the Fermi surface are at 300 K, without spin–orbit coupling. The plasma frequency is Drude's, unscreened. All electrons are taken to have one mean free path λ, which isn't calculated. Correlations that make electrons heavier are left out."], "structure": {"cell": {"a": 5.824, "c": 11.578}, "sites": [["Au", "2a", 0, 0, 0], ["Sn", "2b", 0, 0, 0.5], ["Sn", "4d", 0, 0.5, 0.25], ["Se", "4c", 0, 0.5, 0], ["Se", "4e", 0, 0, 0.2432]], "relaxed_in": "r²SCAN+rVV10", "starting_structure": "a calculated one from the Alexandria database"}, "values": {"plasma_frequency_eV": 3.89, "rms_fermi_velocity_1e5_m_per_s": 6.88, "resistivity_times_mean_free_path_1e-16_ohm_m2": 22.9, "lowest_plasma_frequency_eV": 3.75, "highest_plasma_frequency_eV": 4.14, "resistivity_times_mean_free_path_along_best_axis_1e-16_ohm_m2": 20.6, "resistivity_times_mean_free_path_along_worst_axis_1e-16_ohm_m2": 24.2}, "ground_state": {"method": "r²SCAN+rVV10", "program": "dft", "energy_above_hull_meV_per_atom": 117, "magnetic_order": "none"}, "notes_on_the_results": {"notes": ["The plasma frequency is 3.75 eV in the ab plane and 4.14 along c, with a root mean square of 3.89. On their own k-mesh, these sums have 0.30 states per eV and atom at the Fermi level.", "The resistivity times λ is 24.2 × 10⁻¹⁶ Ω m² in the ab plane and 20.6 along c, with a harmonic mean of 22.9."]}, "run_times": {"this_property": ["r²SCAN+rVV10 single point with band energies (8 atoms, 245 k-points, bands at 46 k-points): 19 s on 4 vCPUs (Intel Xeon).", "r²SCAN+rVV10 single point with band energies, 4 runs (8 atoms, 245 k-points): from 6 s (bands at 105 k-points) to 12 s (bands at 320 k-points) on 16 vCPUs (AMD EPYC), summing to 41 s.", "BoltzTraP2, band interpolation and Boltzmann transport, 3 runs (8 atoms, 5 bands): from 4 s (105 irreducible k-points) to 5 s (278 irreducible k-points) on 4 vCPUs (AMD EPYC), summing to 14 s.", "Together these used 13 vCPU-minutes."]}}